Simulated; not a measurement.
{"formula": "SrFe2As2", "space_group": "I4/mmm", "property": "relaxed structure and ground state", "method": {"name": "optB86b-vdW", "program": "VASP 6.6.1", "in_general": "The crystal is relaxed with density functional theory in VASP, a plane-wave PAW code, using optB86b-vdW, a nonlocal van der Waals functional, with spin. DFT starts from a learned potential's guess (PET-MAD or PET-OMat) where that lies near the starting structure, and from the starting structure too where the guess goes far. A few collinear magnetic orders are tried wherever a moment survives, and the relaxation keeps the starting symmetry unless such an order lowers it. All this is at 0 K, for perfectly ordered crystals, without zero-point energy, spin–orbit coupling or a Hubbard U. VASP gives the energies, forces and stresses, and our own optimiser moves the atoms and the cell, with the stress corrected for the finite cutoff.", "caveats": ["This functional's exchange is a GGA's, which makes a magnetic insulator's gap far too narrow, or closes it. In our test rev-vdW-DF2 gave NiCl₂ 1.0 eV, where HSE06 gave 4.2."]}, "notes": ["This functional's exchange is a GGA's, which makes a magnetic insulator's gap far too narrow, or closes it. In our test rev-vdW-DF2 gave NiCl₂ 1.0 eV, where HSE06 gave 4.2."], "values": {"volume_Å3_per_atom": 18.3, "density_g_per_cm3": 6.34, "band_gap_eV": 0.0, "magnetic_order": "antiferromagnetic", "net_spin_moment_μB_per_formula_unit": 0.0, "largest_atomic_spin_moment_μB": 1.65}, "structure": {"cell": {"a": 3.901, "c": 12.022}, "sites": [["Sr", "2a", 0, 0, 0], ["Fe", "4d", 0, 0.5, 0.25], ["As", "4e", 0, 0, 0.3583]], "relaxed_in": "optB86b-vdW", "starting_structure": "a measured one from the Crystallography Open Database", "before_relaxation": {"space_group": "I4/mmm", "cell": {"a": 3.924, "c": 12.364}, "sites": [["Sr", "2a", 0, 0, 0], ["Fe", "4d", 0, 0.5, 0.25], ["As", "4e", 0, 0, 0.36]]}}, "measured": ["Measured at 297 K: a = 3.924 Å and c = 12.364 Å (Journal of Physics: Condensed Matter 20, 452201_1, 2008; COD 9016374). The relaxed volume is 3.9% smaller. In the measured cell, the relaxed fractional coordinates put every atom within 0.03 Å of its measured place."], "notes_on_the_results": {"notes": ["Relaxed SrFe₂As₂: space group I4/mmm, 5 atoms in the primitive cell, 18.30 Å³ per atom, 6.34 g/cm³", "Neighbours: Sr has 8 As at 3.24 Å [SrAs₈ cube]. Fe has 4 As at 2.35 Å and 4 Fe at 2.76 Å [FeAs₄ tetrahedron]. As has 4 Fe at 2.35 Å and 4 Sr at 3.24 Å. The shortest Sr–Fe distance is 3.58 Å and Sr–Sr 3.90 Å.", "Elemental Fe couldn't be calculated in optB86b-vdW, so there is no formation energy.", "Magnetism: antiferromagnetic, with no net moment. Spins are opposed in half of the Fe–Fe pairs at 2.76 Å and in all at 3.90 Å. The moments within atomic spheres, whose radii are about 0.4 of each atom's shortest bond and so grow with it, are Fe ±1.65 μB.", "This is the lowest state found from 22 collinear starts. On one structure close to the final one, rougher runs with fewer k-points give the states these energies in meV per Fe, by the share of Fe–Fe pairs that are opposed: this order (half at 2.76 Å and all at 6.01 Å), −80; half at 2.76 Å and none at 6.01 Å, −69; all at 2.76 Å and all at 6.01 Å (1.3 μB on Fe), −18.7; all at 2.76 Å and none at 6.01 Å (1.2 μB on Fe), −11.8; parallel (0.2 μB on Fe), 0. With each relaxed and with the full k-points, this state lies 34 meV per Fe below the state without moments. The list leaves out further states, from −2.0 up.", "This order strains the crystal by up to 1.0%, which is averaged out in the structure above.", "Band gap (optB86b-vdW): none, as the valence and conduction bands overlap, by at least 0.20 eV. The density of states at the Fermi level, averaged over about 0.1 eV, is 0.18 per eV per atom."]}, "run_times": {"this_calculation": ["VASP, optB86b-vdW single point, 30 runs: from 25 s (5 atoms, 256 k-points, light settings) to 6.5 min (10 atoms, 300 k-points, spin-polarised) on 16 vCPUs, summing to 63 min.", "VASP, optB86b-vdW single point (20 atoms, 108 k-points, spin-polarised, light settings): 94 min on 32 vCPUs (AMD EPYC).", "The learned potential PET-OMat, finite-difference Hessian to precondition DFT's relaxation, 9 runs: from 7 s to 10 s (both of those: 10 atoms) on 4 vCPUs (AMD EPYC), summing to 77 s.", "VASP, optB86b-vdW relaxation, 9 runs: from 2.1 min (5 atoms, 243 k-points, 4 steps) to 22 min (10 atoms, 128 k-points, spin-polarised, 6 steps) on 16 vCPUs (AMD EPYC), summing to 85 min.", "VASP, optB86b-vdW single point with band energies (10 atoms, 256 k-points, bands at 541 k-points, spin-polarised): 45 min on 16 vCPUs (AMD EPYC).", "Together these used 101 vCPU-hours."]}}